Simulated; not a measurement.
{"formula": "B2H6", "space_group": "P2_1/c", "property": "Bader charges", "method": {"name": "r²SCAN+rVV10, with Bader's analysis of the density", "program": "our DFT code", "known_error": "In our tests on over 100 crystals, our DFT code's and VASP's mean charges of an element differed by 0.01 e in the median, and by about 0.3 e at most, in perchlorates, where our DFT code's match a calculation with all the electrons."}, "notes": ["A Bader charge is not an oxidation state: in a salt it's usually smaller, and in an alloy it also counts how the atoms share the space.", "Our own script averages the atoms' charges, and gives any maximum of the density on a bond between two like atoms of a non-metal or metalloid to those atoms.", "The remaining notes are on the crystal's structure and ground state.", "In a crystal of molecules, the gap in r²SCAN+rVV10 was typically 35 to 45% narrower than by G₀W₀ in our tests."], "values": {"mean_charges_e": {"B": 1.9, "H": -0.63}, "mean_basin_volumes_Å3": {"B": 3.5, "H": 10.5}}, "structure": {"cell": {"a": 4.222, "b": 6.114, "c": 6.011, "beta": 115.87}, "sites": [["B", "4e", 0.1469, 0.0437, 0.1471], ["H", "4e", 0.0992, 0.5077, 0.821], ["H", "4e", 0.143, 0.6322, 0.5202], ["H", "4e", 0.3907, 0.1544, 0.1693]], "relaxed_in": "r²SCAN+rVV10", "starting_structure": "a measured one from the Crystallography Open Database"}, "ground_state": {"method": "r²SCAN+rVV10", "program": "our DFT code", "energy_above_hull_meV_per_atom": 14, "magnetic_order": "none"}, "notes_on_the_results": {"notes": ["The remaining notes are on the crystal's structure and ground state.", "Its volume ends 12% smaller than in the measured structure from which it began. The calculation leaves out thermal and zero-point expansion."]}, "run_times": {"this_property": ["Our DFT code, r²SCAN+rVV10 single point with Bader charges (16 atoms, 264 k-points): 8 s on 16 vCPUs (AMD EPYC)."]}}